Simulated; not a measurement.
{"formula": "InGa2", "space_group": "P6_3/mmc", "property": "optical response and colour of a metal", "method": {"name": "r²SCAN", "program": "dft", "known_error": "In our tests on 21 metals, its reflectance near 633 nm missed the measured one by 4 percentage points in the median, but by 19 to 28 in copper, TiN and AuAl₂, and in an earlier test by 38 in VN."}, "notes": ["The spectrum is that of independent particles, without local fields or spin–orbit coupling. The free electrons' damping isn't calculated, but taken as 0.1 eV. The transitions between bands are smeared by 0.1 eV, and their lifetimes, which would smooth peaks and dips, are left out.", "A reflectance is a flat surface's at normal incidence, and the colour is that of its mirror reflection in daylight. They and ε are means over polarisations. The film is free-standing and has that mean ε, and the sunlight is AM1.5G. The sphere is far smaller than the wavelength, and a value for a range is a mean over photon energy.", "The lowest plasmon is taken as the first energy at which ε₁ rises through zero with an ε₂ under 2, or under 5 if that zero is sharp. The strongest peak of energy loss can lie far higher. Over 8 eV ε₁ often grazes zero, so the plasmon can be many eV wide, and another zero could have counted. Its energy hasn't been tested against measurement."], "structure": {"cell": {"a": 5.898, "c": 8.378}, "sites": [["In", "4f", "1/3", "2/3", 0.0666], ["Ga", "2a", 0, 0, 0], ["Ga", "6h", 0.8262, 0.6524, 0.25]], "relaxed_in": "r²SCAN", "starting_structure": "a calculated one from the Alexandria database"}, "values": {"unscreened_plasma_energy_of_free_electrons_eV": 8.88, "least_unscreened_plasma_energy_over_polarisations_eV": 8.66, "polarisation_of_plasmon_and_onset": "none, as they are those of the mean ε", "lowest_plasmon_eV": 12.45, "interband_onset_eV": null, "reflectance_percent": {"450 nm": 92, "550 nm": 92, "633 nm": 92, "650 nm": 91}, "permittivity_at_633_nm": {"ε1": -53, "ε2": 18}, "interband_ε2": {"0.5 eV": 232, "0.75 eV": 132, "1 eV": 78, "1.25 eV": 66, "1.5 eV": 42, "2 eV": 16, "3 eV": 4.7, "5 eV": 1.1}, "plasmonic_quality_−ε1/ε2_at_633_nm": 2.9, "colour_CIELAB": {"L*": 97, "a*": 0, "b*": 0, "C*": 0}, "sunlight_absorbed_by_an_opaque_piece_percent": 9, "daylight_through_a_10_nm_film_percent": 10, "width_of_hyperbolic_range_eV": 0.0, "absorption_of_a_small_sphere_in_water_um2_per_um3": {"400 to 700 nm": 2.5, "700 to 1350 nm": 0.77}, "mean_interband_ε2_from_800_to_2500_nm": 99}, "ground_state": {"method": "r²SCAN", "program": "dft", "energy_above_hull_meV_per_atom": 120, "magnetic_order": "none"}, "notes_on_the_results": {"notes": ["The free electrons' plasma energy is 8.88 eV (8.7 across c and 9.3 along c). With the transitions between bands, the lowest plasmon lies at 12.45 eV, where the mean ε₁ rises through zero and ε₂, with the free electrons' part, is 0.06.", "The mean ε₂ of the transitions between bands is already over 1 at 0.3 eV, the lowest energy that is looked at, so no onset is given. A clear window, in which it stays under 1 just above the plasmon, is looked for only where the plasmon lies under 5 eV.", "The absorption of a small sphere of it in water has no strong, clear peak between 0.5 and 5 eV, but rises to 38 μm² per μm³ by 5 eV. The sphere's plasmon needs ε₁ near −3.5 and a small ε₂.", "The remaining notes are on the crystal's structure and ground state.", "Another structure of this formula, one from Alexandria in space group C2/m, lies 58 meV per atom below the crystal."]}, "run_times": {"this_property": ["r²SCAN single point with independent-particle optics (12 atoms, 384 k-points, 155 bands, k·p interpolation between the k-points): 3.6 min on 4 vCPUs (Intel Xeon)."]}}